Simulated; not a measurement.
{"film": "Mo", "face": "Mo(110)", "precursor": "Mo(PhEt)2", "co_reactants": ["HCHO"], "abbreviations": {"PhEt": "ethylbenzene, C8H10"}, "about": "A calculated cycle of thermal atomic layer deposition (ALD), in growth on one face of the film itself, so it says nothing of nucleation on another material. Its values are calculated, and use a measurement only where they say so. The precursor and the process may never have been tried, and volatility wasn't calculated. * marks an adsorbed species, (g) a gas and (s) a solid. Formulas show which atoms are joined, and no multiple bonds.", "caveat": "In rev-vdW-DF2's tests of this slab with Cl, CO and an adatom, a finer k-mesh than the energies' moved an energy of adsorption by up to 0.03 eV (1.5%), a wider cell (where the site was the same) by 0.02 eV (0.8%), and more held layers by 0.02 eV (0.9%), where the percentages are of those energies' mean size. ", "series": ["Thermal ALD on Mo(110) with HCHO, in which the metal's precursor changes", "Thermal ALD on Mo(110) from Mo(PhEt)2, in which the co-reactant changes", "Thermal ALD from Mo(PhEt)2 and HCHO, in which the film or its face changes"], "conditions": "Mo(PhEt)2 at 10 Pa for 2 s, then HCHO at 100 Pa for 10 s, each followed by 5 s in vacuum.", "method": {"slab": "The slab was cut from the crystal at rev-vdW-DF2's lattice (a = 3.149 Å), and is 6.7 Å thick, with its lowest 50% of atoms held.", "dft": "Plane-wave PAW DFT in our DFT code. Each adsorbed fragment and each step was calculated alone on a slab about 11 to 14 Å wide. Learned potentials proposed poses and paths, and rev-vdW-DF2 gave the structures and the adsorbates' harmonic vibrations. r²SCAN+rVV10, optB88-vdW and RPBE are single points on those. optB88-vdW is close kin to rev-vdW-DF2, so their agreement shows little. RPBE has no dispersion, and can leave a molecule unbound on those structures, which acts as a false barrier to its landing, so its kinetics means little for bulky precursors.", "network": "The steps were listed by rule: the loss of each ligand, the scissions of small fragments, chosen transfers of H and of ligands, and the ways to volatile products. A step outside that list may be faster. A metal complex or silane that any of our cycles doses is taken only in the pose in which it lands, even where a step makes it on the face. Some have a form that is lower by 0.2 to about 2 eV, so such a step can be far too slow. A larger ligand breaks down only by the one or two routes that a rough search with the learned potential PET-MAD found easiest, and takes H in one order. That choice matters: for one Ru precursor, adding other cycles' carbon fragments cut the growth 7 to 600 times, and the precursor's own deposition thousands of times.", "rates": "Harmonic transition-state theory, on the adsorbates' own modes less a saddle's lowest, with those under 50 cm⁻¹ raised to that, and ideal gases with their full entropy. There's no tunnelling, and equivalent paths count once. Diffusion and a molecule's landing in its adsorbed state are assumed to have no barrier. An atom joins or leaves a solid, with no barrier, as a bare adatom. On a flat face a lone one usually lies well above the solid, so the last ligand may leave more easily at a real step or island. A metal atom can also do so with one of the face's O, as at a kink, and in a further run with one halogen. Either can give etching, which may or may not be real. Where DFT's layers of a compound film's own elements, or of Al or Zn, gather into islands, atoms also pass straight between those and the solids, which can speed etching as well as growth, though a step's values are a lone adatom's. Other atoms first have to leave theirs.", "simulation": "Our own mean-field rate equations, with 15 sites a nm² and nothing fitted to measurements, ran from the clean face for up to 100 cycles. Residues can go on building up for thousands, so even a growth that isn't marked as still changing may later fall, or stop. By-products never return, one with a metal, Si or B but no C or H leaves no faster than its vapour pressure in that functional allows (where it isn't also a reactant, and the calculated solids and 100 Pa of O2 can make it up; RPBE's is often many powers of ten above the others', and can give false etching), and the face keeps its structure. In a cycle, residues stay on top and block the face, and a solid that their chemical potentials favour is only noted. The precursor was also run by itself, on the steps that all its cycles on this face share, and once more with its metal's carbides, nitrides, oxides and phosphides free to grow and one atomic layer of the film within reach. Any carbon of its own can also become graphite, with no barrier, in a third such run, and in no other. In those three its own O, and its N except on a nitride, are crowded as its other fragments are. No other solid has a surface of its own, so the model can miss the growth of an oxide that ends a real window. The cycles ended sooner only where they repeated exactly, or were very slow to integrate. Any others are marked as still changing if their deposit varied by over 5% plus 0.005 atoms a nm² in the last 30, unless they swing. A swing's mean can depend on the time steps. Bare foreign adatoms that are under 1e-20 a site name no solid, unless the face also holds islands of them, or bare carbon chains.", "crowding": "A fragment's binding weakens as in DFT's layers of it, or of one with the same two or more atoms other than H, and steeply beyond the densest, which a small cell can make too sharp for a large ligand. Any other, and NH3, is raised by the layer's spreading pressure times its van der Waals footprint, and if it's volatile by at most its binding. Any attraction in DFT's layers is left out, unless single atoms gather into islands. A gas with a calculated vapour pressure counts as volatile above 1e-4 Pa, a sharp switch that can itself start or stop the growth. Only this cycle's own layers lend their curves, so another cycle on this face may crowd the same fragment differently. A molecule that may lie on top of the layer takes almost no room, so one that evaporates slowly can pile up past a layer. A metal complex's saddle is raised as its reactants are, and any other by the mean of its two sides. There are no hydrogen bonds between unlike species, so NH3 and H2O are hindered too much. In 5678 of our rev-vdW-DF2 calculations of a fragment or a saddle in a layer of another, made after this rule was chosen, the mean rise was 0.52 eV, and 0.80 eV by this rule, whose mean error was 0.50 eV (77% of the rises' mean size). 40% of those layers were of O, CO, Cl or F, and 75% on pure metals. A full layer can jam, since a step's products need their whole size in it, which can give a false lack of growth. Growth can be very sensitive to those sizes: making one residue 7% smaller cut one cycle's a hundredfold, and giving fragments that differ only in H their own sizes, in place of one, moved some onsets by over 200 K, in several functionals alike. The model also assumes that H crowds only H, that bare metal atoms crowd only each other, that a co-reactant's own O, N, halogen, Si, B, Al or Zn species crowd only each other (but for O beside a halide or oxide precursor), and that all the rest crowd each other. In DFT's layers those groups do crowd each other. The assumption stands in for a real layer's defects and for reactions on top of it, so the groups' amounts can add up to more than a real face holds. One further run has a single group. Where a layer was calculated in two cells, and its lone fragment binds more strongly in the wider one than in the narrower, that gain is left out, as is any smaller repulsion."}, "checks_against_measurements": ["This model missed our pass mark against published processes (70% of each outcome right, and temperatures within 50 K, better than guessing their median and 75% in order). So did an earlier version, whose cases guided its changes. It ran at its own doses, on flat faces, and is fitted to no case, but wasn't built blind to any. Growth counted, self-limited or not, at any temperature that the paper tried, unless one foreign solid stayed favoured. The figures are rev-vdW-DF2's. Its new cases are too few for a pass. Of 6 processes that grew the metal, it grew it in 3, but all of those are just old cases with one more dose. In 6 that grew an oxide or a nitride, it grew no metal, but nothing else either. For 7 precursors, its temperatures of decomposition were a mean 219 K from the published ones (42% of the absolute temperature; +162 K with its sign), or 120 K (23%; +40 K) if their carbon can become graphite, against 85 K for guessing their median. Many of the published ones are only upper bounds, and one is disputed. On the old cases, which are no test of the changes, it grew the metal in 19 of the 24 that did (RPBE in 4, and rev-vdW-DF2 in 2 if every adsorbate crowds every other), and wrongly in 3 of the 11 that didn't. It was off by 78 K (16%; +58 K) in 18 lowest reported temperatures of growth, against 47 K for guessing, and by 267 K (50%; +255 K) in 8 of decomposition, or 126 K (24%; +37 K) with graphite, against 86 K. Temperatures outside 50 to 650 °C count as those ends, and without graphite 9 of the 15 precursors didn't decompose below 650 °C. Most of the processes that grew the metal burn the ligands of Ru, Rh or Ir, and none confirms the model's growth from a chloride, or of a silicide or an aluminide.", "Against the tabulated enthalpies of 26 whole reactions of 12 precursors (halides, carbonyls and RuO₄), for each molecule of precursor, the mean absolute error was 1.57 eV (47% of the mean size) in rev-vdW-DF2, 1.59 (47%) in r²SCAN+rVV10, 1.94 (57%) in optB88-vdW and 1.76 (52%) in RPBE. Every one was too far uphill in every method, so the methods' spread doesn't show this error. VASP repeated three of them in all but RPBE, and was a further 0.05 to 0.36 eV uphill (2% to 13% of the error). In rev-vdW-DF2, 93 differences between them of over 0.3 eV (5.1 on average) were 15% off, and 95% had the right sign. So rev-vdW-DF2 missed our pass mark (0.5 eV and 15%). For 3 that burn two precursors' ligands, the mean absolute error was 5.53 eV (8.9% of the mean size) in rev-vdW-DF2, 4.46 (7.1%) in r²SCAN+rVV10, 5.67 (9.1%) in optB88-vdW and 4.88 (7.8%) in RPBE. So rev-vdW-DF2 missed our pass mark (the same).", "Against 15 barriers of small molecules on Ru, Rh, Ir and NiAl, derived from measurements (three are those of functionals that match molecular beams, one of them RPBE), the mean absolute error was 0.41 eV (46% of the mean size) in rev-vdW-DF2, 0.50 (55%) in r²SCAN+rVV10, 0.35 (39%) in optB88-vdW and 0.16 (18%) in RPBE. On average rev-vdW-DF2 put the 7 from the gas 0.56 eV (77%) too low, the 5 splittings on the surface 0.29 eV (31%) too low and the 3 recombinations 0.28 eV (22%) too high. In rev-vdW-DF2, 29 differences between them of over 0.2 eV (0.87 on average) were 58% off, and 86% had the right sign. So rev-vdW-DF2 missed our pass mark (0.2 eV and 25%, with differences under 50% off and 85% right in sign). RPBE met it. Trends between faces are barely tested. No measured case had a halogen, a precursor or a large ligand, or was on Mo or a silicide.", "Against 9 binding energies of H, O and small molecules on Ru, Rh and Ir, derived from measurements, the mean absolute error was 0.33 eV (29% of the mean size) in rev-vdW-DF2, 0.49 (43%) in r²SCAN+rVV10, 0.33 (29%) in optB88-vdW and 0.29 (25%) in RPBE. In rev-vdW-DF2, all of them were too strong. RPBE's error is mostly that of NH₃ and two alkanes, which it binds too weakly or not at all. In rev-vdW-DF2, 7 differences between them of over 0.2 eV (0.61 on average) were 25% off, and 100% had the right sign. So rev-vdW-DF2 missed our pass mark (0.2 eV and 25%, with differences under 50% off and 85% right in sign). Trends between faces are barely tested. No measured case had a halogen, a precursor or a large ligand, or was on Mo or a compound."], "this_network": {"fragments": 67, "steps": {"with a saddle": 88, "with no saddle on their lowest proposed path": 1, "with an estimated top": 3}, "layers": 11}, "how_steps_are_given": "Each functional's list is the reaction energy and the barrier (electronic, in eV), and log10 of the rate constant per second at 200, 300 and 400 °C. All are for the bare face, and count from reactants that lie apart, so crowding changes them. A rate is the constant times each reactant's coverage, and a landing's is for one site at its dose's pressure. The bonds and the prefactor are rev-vdW-DF2's, and the prefactor goes with the electronic barrier at 300 °C. The lists of fastest steps rank only scissions, chosen transfers and desorption, and not additions or most other reverse steps, which may be faster.", "cycle": {"simulation": "rev-vdW-DF2's at 525 °C", "outcome": "self-limited growth, with solid MoC favoured", "its last cycle's balance for each Mo atom, to two figures, without traces but with side reactions, which an endless supply of gas can make huge": "Mo(PhEt)2(g) + 8.7e+06 HCHO(g) → Mo(s) + 0.22 PhEt(g) + 0.23 cyclo[C(CHCH2)CHCHCHCHCH](g) + 22 CO2(g) + 17 C2H2(g) + 8.7e+06 CO(g) + 8.7e+06 H2(g)", "doubt": "For its gases to leave at 525 °C, the model's crowding has to weaken their binding: C2H2's by at least 1.2 eV. On a real face they may stay, or react in another way.", "route": "One closed route along that cycle's net flows, for one unit of Mo. Others run beside it, so its net reaction needn't be the balance.", "net": {"reaction": "Mo(PhEt)2(g) + 8 HCHO(g) → Mo(s) + 8 C2H2(g) + 8 CO(g) + 10 H2(g)", "electronic energy, and free energy at 200, 300 and 400 °C with each gas at 1 bar, in eV": {"rev-vdW-DF2": [23.0, 8.68, 6.22, 3.74], "r²SCAN+rVV10": [24.48, 10.15, 7.7, 5.21], "optB88-vdW": [22.12, 7.8, 5.34, 2.86], "RPBE": [20.28, 5.96, 3.5, 1.02]}, "agreement": "The functionals agree on the sign at 300 °C, where they differ by up to 4.20 eV, or 74% of its mean size.", "by_other_methods": {"about": "Enthalpy at 298 K, partly from measurement. The gases and the solid's free atoms are in each method, in Gaussians, with rev-vdW-DF2's vibrations. The atoms condense by their elements' measured enthalpies of sublimation (CRC Handbook, 2000), and a compound forms from its elements in rev-vdW-DF2. It has no spin–orbit coupling, whose lowering of a heavy atom would put deposition further downhill. No rate or simulation uses it. Against the tabulated enthalpies of 12 reductions of gaseous halides and oxides by H₂, the mean absolute error was 0.46 eV (20% of the mean size) in ωB97M-V, 0.55 (23%) in ωB97M(2) and 0.35 (15%) in CCSD(T). So ωB97M-V missed our pass mark (0.5 eV and 15%). On the 26 reactions by which the slabs' methods were checked, the mean absolute error was 0.72 eV (21% of the mean size) in ωB97M-V, 0.85 (25%) in ωB97M(2) and 0.32 (9.4%) in CCSD(T). On the 3 that burn ligands, the mean absolute error was 1.68 eV (2.7% of the mean size) in ωB97M-V, 1.68 (2.7%) in ωB97M(2) and 0.32 (2.1%) in CCSD(T) (on the 1 that gave a value). No scored case had Rh or Ir.", "enthalpy_at_25_°C_eV": {"CCSD(T)": 16.81, "ωB97M-V": 17.35, "ωB97M(2)": 17.84}}}, "doses": [{"dose": "Mo(PhEt)2", "sum": "Mo(PhEt)2(g) → Mo(s) + 10 H2(g) + 6 C2* + 4 C*", "steps": [{"step": "Mo(PhEt)2(g) → Mo(PhEt)2*", "rev-vdW-DF2": [-2.2, 0.0, 3.7, 3.6, 3.6], "r²SCAN+rVV10": [-2.51, 0.0, 3.7, 3.6, 3.6], "optB88-vdW": [-2.11, 0.0, 3.7, 3.6, 3.6], "RPBE": [0.21, 0.21, -3.6, -3.2, -2.9]}, {"step": "Mo(PhEt)2* → Mo(cyclo[C(CHCH3)CHCHCHCHCH])(PhEt)* + H*", "rev-vdW-DF2": [-3.53, 0.38, 10.5, 11.1, 11.5], "r²SCAN+rVV10": [-3.86, 0.4, 10.4, 10.9, 11.4], "optB88-vdW": [-3.21, 0.44, 9.9, 10.5, 11.0], "RPBE": [-2.18, 0.46, 9.7, 10.4, 10.9], "bonds_at_the_saddle": "C–H 1.47 Å", "log10_prefactor": 14.4}, {"step": "Mo(cyclo[C(CHCH3)CHCHCHCHCH])(PhEt)* → Mo(PhEt)* + cyclo[C(CHCH3)CHCHCHCHCH]*", "rev-vdW-DF2": [-0.51, 0.75, 4.5, 6.1, 7.2], "r²SCAN+rVV10": [-0.55, 0.85, 3.5, 5.2, 6.5], "optB88-vdW": [-0.59, 0.53, 6.9, 8.1, 8.9], "RPBE": [-0.69, 0.08, 11.6, 12.0, 12.2], "bonds_at_the_saddle": "Mo–C 2.95 Å", "log10_prefactor": 12.7}, {"step": "Mo(PhEt)* → Mo(cyclo[C(CHCH3)CHCHCHCHCH])* + H*", "rev-vdW-DF2": [-0.53, 0.46, 9.0, 9.6, 10.1], "r²SCAN+rVV10": [-0.67, 0.41, 9.6, 10.1, 10.5], "optB88-vdW": [-0.4, 0.55, 8.1, 8.9, 9.4], "RPBE": [-0.12, 0.72, 6.2, 7.3, 8.1], "bonds_at_the_saddle": "C–H 1.44 Å", "log10_prefactor": 13.7}, {"step": "Mo(cyclo[C(CHCH3)CHCHCHCHCH])* → Mo* + cyclo[C(CHCH3)CHCHCHCHCH]*", "rev-vdW-DF2": [-0.16, 0.58, 7.0, 8.1, 8.9], "r²SCAN+rVV10": [-0.16, 0.63, 6.5, 7.7, 8.5], "optB88-vdW": [-0.22, 0.49, 8.0, 8.9, 9.6], "RPBE": [-0.3, 0.49, 8.0, 8.9, 9.6], "bonds_at_the_saddle": "Mo–C 2.98 Å", "log10_prefactor": 13.2}, {"step": "cyclo[C(CHCH3)CHCHCHCHCH]* → cyclo[C(CHCH2)CHCHCHCHCH]* + H*", "times": "2", "rev-vdW-DF2": [-0.69, 0.33, 10.6, 11.0, 11.3], "r²SCAN+rVV10": [-0.75, 0.36, 10.3, 10.8, 11.1], "optB88-vdW": [-0.66, 0.39, 9.9, 10.5, 10.8], "RPBE": [-0.6, 0.41, 9.8, 10.3, 10.7], "bonds_at_the_saddle": "C–H 1.52 Å", "log10_prefactor": 13.9}, {"step": "cyclo[C(CHCH2)CHCHCHCHCH]* → cyclo[C(CHCH)CHCHCHCHCH]* + H*", "times": "2", "rev-vdW-DF2": [-0.29, 0.62, 7.9, 8.8, 9.5], "r²SCAN+rVV10": [-0.33, 0.67, 7.3, 8.4, 9.1], "optB88-vdW": [-0.23, 0.65, 7.5, 8.5, 9.3], "RPBE": [-0.22, 0.66, 7.4, 8.5, 9.2], "bonds_at_the_saddle": "C–H 1.67 Å", "log10_prefactor": 14.3}, {"step": "cyclo[C(CHCH)CHCHCHCHCH]* → cyclo[C(CCH)CHCHCHCHCH]* + H*", "times": "2", "rev-vdW-DF2": [-0.64, 0.48, 9.3, 10.0, 10.5], "r²SCAN+rVV10": [-0.74, 0.46, 9.4, 10.1, 10.6], "optB88-vdW": [-0.57, 0.56, 8.5, 9.3, 9.9], "RPBE": [-0.62, 0.51, 8.9, 9.7, 10.2], "bonds_at_the_saddle": "C–H 1.48 Å", "log10_prefactor": 14.2}, {"step": "cyclo[C(CCH)CHCHCHCHCH]* → cyclo[C(CCH)CCHCHCHCH]* + H*", "times": "2", "rev-vdW-DF2": [0.17, 1.01, 3.8, 5.4, 6.6], "r²SCAN+rVV10": [0.15, 1.07, 3.1, 4.9, 6.1], "optB88-vdW": [0.18, 1.07, 3.1, 4.9, 6.1], "RPBE": [0.2, 1.06, 3.2, 4.9, 6.2], "bonds_at_the_saddle": "C–H 1.57 Å", "log10_prefactor": 14.3}, {"step": "cyclo[C(CCH)CCHCHCHCH]* → cyclo[C(C)CCHCHCHCH]* + CH*", "times": "2", "rev-vdW-DF2": [-0.04, 1.12, 1.8, 3.8, 5.2], "r²SCAN+rVV10": [-0.11, 1.16, 1.3, 3.4, 4.8], "optB88-vdW": [-0.08, 1.12, 1.8, 3.8, 5.2], "RPBE": [-0.06, 1.15, 1.5, 3.5, 5.0], "bonds_at_the_saddle": "C–C 2.04 Å", "log10_prefactor": 13.6}, {"step": "cyclo[C(C)CCHCHCHCH]* → CCHCHCHCHCC*", "times": "2", "rev-vdW-DF2": [-0.69, 0.92, 3.9, 5.6, 6.7], "r²SCAN+rVV10": [-0.86, 0.89, 4.2, 5.8, 6.9], "optB88-vdW": [-0.68, 0.97, 3.3, 5.1, 6.3], "RPBE": [-0.73, 0.92, 3.9, 5.5, 6.7], "bonds_at_the_saddle": "C–C 1.89 Å", "log10_prefactor": 13.6}, {"step": "CCHCHCHCHCC* → CCHCHCCHCC* + H*", "times": "2", "rev-vdW-DF2": [-0.28, 0.6, 8.3, 9.2, 9.9], "r²SCAN+rVV10": [-0.36, 0.61, 8.2, 9.1, 9.8], "optB88-vdW": [-0.27, 0.66, 7.6, 8.6, 9.4], "RPBE": [-0.26, 0.65, 7.7, 8.8, 9.5], "bonds_at_the_saddle": "C–H 1.61 Å", "log10_prefactor": 14.4}, {"step": "CCHCHCCHCC* → CHCCHCC* + CHC*", "times": "2", "rev-vdW-DF2": [-0.62, 0.95, 4.0, 5.6, 6.7], "r²SCAN+rVV10": [-0.67, 0.96, 3.9, 5.5, 6.6], "optB88-vdW": [-0.53, 1.09, 2.5, 4.4, 5.7], "RPBE": [-0.6, 1.09, 2.5, 4.3, 5.6], "bonds_at_the_saddle": "C–C 1.80 Å", "log10_prefactor": 13.9}, {"step": "CHCCHCC* → CHCCH* + C2*", "times": "2", "rev-vdW-DF2": [-0.47, 0.92, 3.7, 5.3, 6.5], "r²SCAN+rVV10": [-0.61, 0.87, 4.2, 5.7, 6.8], "optB88-vdW": [-0.46, 0.97, 3.2, 4.9, 6.1], "RPBE": [-0.43, 1.02, 2.7, 4.5, 5.7], "bonds_at_the_saddle": "C–C 2.06 Å", "log10_prefactor": 13.4}, {"step": "CHCCH* → CHC* + CH*", "times": "2", "rev-vdW-DF2": [-0.78, 0.51, 7.9, 8.9, 9.5], "r²SCAN+rVV10": [-0.92, 0.51, 8.0, 8.9, 9.6], "optB88-vdW": [-0.83, 0.51, 8.0, 9.0, 9.6], "RPBE": [-0.83, 0.5, 8.1, 9.0, 9.6], "bonds_at_the_saddle": "C–C 1.96 Å", "log10_prefactor": 13.4}, {"step": "CHC* → C2* + H*", "times": "4", "rev-vdW-DF2": [-0.15, 1.0, 3.8, 5.5, 6.6], "r²SCAN+rVV10": [-0.21, 1.02, 3.6, 5.3, 6.5], "optB88-vdW": [-0.14, 1.05, 3.3, 5.1, 6.3], "RPBE": [-0.1, 1.05, 3.3, 5.0, 6.3], "bonds_at_the_saddle": "C–H 1.39 Å", "log10_prefactor": 14.3}, {"step": "CH* → C* + H*", "times": "4", "rev-vdW-DF2": [-0.01, 1.11, 2.3, 4.2, 5.5], "r²SCAN+rVV10": [-0.03, 1.18, 1.5, 3.5, 4.9], "optB88-vdW": [0.04, 1.17, 1.6, 3.6, 5.0], "RPBE": [0.16, 1.24, 0.9, 3.0, 4.5], "bonds_at_the_saddle": "C–H 1.53 Å", "log10_prefactor": 13.9}, {"step": "2 H* → H2*, with no saddle by assumption", "times": "10", "note": "Many starts of H2* fell apart as they relaxed on the learned potential PET-MAD, so the simulation lets it split and rejoin with no saddle, beside any path that has one. DFT didn't test that.", "reaction_energy_eV": {"rev-vdW-DF2": 1.01, "r²SCAN+rVV10": 1.13, "optB88-vdW": 0.99, "RPBE": 0.95}}, {"step": "H2* → H2(g)", "times": "10", "rev-vdW-DF2": [0.4, 0.4, 10.5, 11.1, 11.6], "r²SCAN+rVV10": [0.49, 0.49, 9.5, 10.3, 10.9], "optB88-vdW": [0.35, 0.35, 11.0, 11.6, 11.9], "RPBE": [0.21, 0.21, 12.6, 12.8, 13.0], "log10_prefactor": 14.7}, {"step": "Mo* → Mo(s)", "reaction_energy_eV": {"rev-vdW-DF2": -1.12, "r²SCAN+rVV10": -1.18, "optB88-vdW": -1.03, "RPBE": -0.99}}]}, {"dose": "HCHO", "sum": "8 HCHO(g) + 6 C2* + 4 C* → 8 C2H2(g) + 8 CO(g)", "steps": [{"step": "HCHO(g) → HCHO*", "times": "8", "rev-vdW-DF2": [-2.39, 0.0, 5.2, 5.1, 5.1], "r²SCAN+rVV10": [-2.68, 0.0, 5.2, 5.1, 5.1], "optB88-vdW": [-2.33, 0.0, 5.2, 5.1, 5.1], "RPBE": [-1.57, 0.0, 5.2, 5.1, 5.1]}, {"step": "HCHO* → CH2* + O*", "times": "8", "rev-vdW-DF2": [-1.52, 0.41, 9.3, 10.0, 10.5], "r²SCAN+rVV10": [-1.65, 0.47, 8.7, 9.5, 10.1], "optB88-vdW": [-1.54, 0.39, 9.5, 10.1, 10.6], "RPBE": [-1.5, 0.42, 9.1, 9.9, 10.4], "bonds_at_the_saddle": "C–O 1.90 Å", "log10_prefactor": 13.6}, {"step": "C2* + O* → CCO*", "times": "6", "rev-vdW-DF2": [2.17, 2.7, -15.2, -10.2, -6.7], "r²SCAN+rVV10": [2.36, 2.87, -17.0, -11.7, -8.0], "optB88-vdW": [2.22, 2.74, -15.7, -10.6, -7.0], "RPBE": [1.98, 2.7, -15.2, -10.2, -6.7], "bonds_at_the_saddle": "C–O 1.58 Å", "log10_prefactor": 13.5}, {"step": "CCO* → CO* + C*", "times": "6", "rev-vdW-DF2": [-0.3, 0.84, 4.9, 6.4, 7.5], "r²SCAN+rVV10": [-0.37, 0.89, 4.4, 6.1, 7.2], "optB88-vdW": [-0.3, 0.79, 5.4, 6.9, 7.9], "RPBE": [-0.23, 0.64, 7.0, 8.2, 9.1], "bonds_at_the_saddle": "C–C 1.78 Å", "log10_prefactor": 13.9}, {"step": "CH2* → CH* + H*", "times": "8", "rev-vdW-DF2": [-0.77, 0.17, 11.3, 11.5, 11.6], "r²SCAN+rVV10": [-0.85, 0.16, 11.4, 11.5, 11.7], "optB88-vdW": [-0.77, 0.2, 11.0, 11.2, 11.4], "RPBE": [-0.75, 0.18, 11.2, 11.4, 11.5], "bonds_at_the_saddle": "C–H 1.51 Å", "log10_prefactor": 13.0}, {"step": "CH* + C* → CHC*", "times": "8", "rev-vdW-DF2": [0.0, 1.32, -1.2, 1.3, 3.0], "r²SCAN+rVV10": [0.08, 1.4, -2.0, 0.6, 2.4], "optB88-vdW": [-0.02, 1.29, -0.8, 1.6, 3.3], "RPBE": [-0.1, 1.2, 0.1, 2.4, 3.9], "bonds_at_the_saddle": "C–C 2.05 Å", "log10_prefactor": 12.9}, {"step": "CHC* + H* → C2H2*", "times": "8", "rev-vdW-DF2": [0.03, 1.1, 2.0, 4.1, 5.5], "r²SCAN+rVV10": [0.08, 1.2, 1.0, 3.2, 4.8], "optB88-vdW": [0.01, 1.11, 1.9, 4.0, 5.4], "RPBE": [-0.01, 1.1, 2.0, 4.1, 5.5], "bonds_at_the_saddle": "C–H 1.69 Å", "log10_prefactor": 13.8}, {"step": "C2H2* → C2H2(g)", "times": "8", "rev-vdW-DF2": [4.13, 4.13, -26.5, -18.9, -13.6], "r²SCAN+rVV10": [4.46, 4.46, -30.1, -21.9, -16.1], "optB88-vdW": [3.98, 3.98, -24.9, -17.6, -12.5], "RPBE": [3.41, 3.41, -18.9, -12.6, -8.2], "log10_prefactor": 17.4}, {"step": "C* + O* → CO*", "times": "2", "rev-vdW-DF2": [1.73, 2.56, -13.8, -9.0, -5.7], "r²SCAN+rVV10": [1.88, 2.79, -16.1, -11.0, -7.4], "optB88-vdW": [1.71, 2.54, -13.5, -8.8, -5.5], "RPBE": [1.4, 2.42, -12.3, -7.8, -4.7], "bonds_at_the_saddle": "C–O 1.88 Å", "log10_prefactor": 13.5}, {"step": "CO* → CO(g)", "times": "8", "rev-vdW-DF2": [1.97, 1.97, -4.7, -1.1, 1.4], "r²SCAN+rVV10": [2.17, 2.17, -6.7, -2.8, -0.1], "optB88-vdW": [1.91, 1.91, -4.0, -0.5, 1.8], "RPBE": [1.45, 1.45, 0.9, 3.5, 5.3], "log10_prefactor": 16.2}]}]}, "competing_reactions": {"fastest_steps_of_each_reactant_and_ligand": {"Mo(PhEt)2*": [{"step": "Mo(PhEt)2* → Mo(cyclo[C(CHCH3)CHCHCHCHCH])(PhEt)* + H*", "values": "as above"}, {"step": "Mo(PhEt)2* → Mo(PhEt)* + PhEt*", "note": "Its top isn't a converged saddle, but is held where a learned potential's was.", "rev-vdW-DF2": [-3.34, 1.6, 3.4, 4.7], "r²SCAN+rVV10": [-3.56, 1.04, 2.1, 3.8, 5.1], "optB88-vdW": [-3.21, 1.09, 1.4, 3.3, 4.6], "RPBE": [-2.56, 1.12, 1.1, 3.1, 4.4], "log10_prefactor": 12.9}, {"step": "Mo(PhEt)2* → Mo(PhEt)2(g)", "rev-vdW-DF2": [2.2, 2.2, -5.5, -1.3, 1.5], "r²SCAN+rVV10": [2.51, 2.51, -8.9, -4.1, -0.8], "optB88-vdW": [2.11, 2.11, -4.5, -0.5, 2.2], "RPBE": [-0.21, 0.0, 13.0, 13.1, 13.1], "log10_prefactor": 18.0}], "HCHO*": [{"step": "HCHO* → HCO* + H*", "rev-vdW-DF2": [-0.46, 0.41, 9.9, 10.5, 10.9], "r²SCAN+rVV10": [-0.49, 0.43, 9.7, 10.3, 10.8], "optB88-vdW": [-0.44, 0.43, 9.6, 10.3, 10.7], "RPBE": [-0.42, 0.42, 9.8, 10.4, 10.8], "bonds_at_the_saddle": "C–H 1.62 Å", "log10_prefactor": 14.1}, {"step": "HCHO* → CH2* + O*", "values": "as above"}, {"step": "HCHO* → HCHO(g)", "rev-vdW-DF2": [2.39, 2.39, -7.8, -3.4, -0.4], "r²SCAN+rVV10": [2.68, 2.68, -10.8, -5.9, -2.5], "optB88-vdW": [2.33, 2.33, -7.1, -2.9, 0.0], "RPBE": [1.57, 1.57, 1.0, 3.8, 5.8], "log10_prefactor": 17.6}], "PhEt*": [{"step": "PhEt* → cyclo[C(CHCH3)CHCHCHCHCH]* + H*", "rev-vdW-DF2": [-0.7, 0.19, 11.7, 11.8, 12.0], "r²SCAN+rVV10": [-0.85, 0.17, 11.9, 12.0, 12.1], "optB88-vdW": [-0.59, 0.24, 11.2, 11.4, 11.6], "RPBE": [-0.3, 0.37, 9.7, 10.3, 10.6], "bonds_at_the_saddle": "C–H 1.47 Å", "log10_prefactor": 13.5}, {"step": "PhEt* → PhEt(g)", "rev-vdW-DF2": [2.65, 2.65, -10.4, -5.4, -2.0], "r²SCAN+rVV10": [2.95, 2.95, -13.6, -8.0, -4.2], "optB88-vdW": [2.48, 2.48, -8.6, -3.9, -0.7], "RPBE": [0.8, 0.8, 9.3, 10.8, 11.9], "log10_prefactor": 17.9}]}, "the_precursor_alone": {"about": "One dose and purge of the precursor on the clean face at 400 °C, in rev-vdW-DF2's simulation.", "gases_given_off_less_taken_up_per_nm2": {"H2(g)": 9.1, "Mo(PhEt)2(g)": -0.94, "cyclo[C(CCH)CHCHCHCHCH](g)": 0.095}, "left_on_each_nm2": {"C2*": 6.7, "C*": 0.86}, "one_of_its_routes": "Mo(PhEt)2(g) → Mo(s) + 10 H2(g) + 8 C2*", "steps": [{"step": "Mo(PhEt)2(g) → Mo(PhEt)2*", "values": "as above"}, {"step": "Mo(PhEt)2* → Mo(cyclo[C(CHCH3)CHCHCHCHCH])(PhEt)* + H*", "values": "as above"}, {"step": "Mo(cyclo[C(CHCH3)CHCHCHCHCH])(PhEt)* → Mo(PhEt)* + cyclo[C(CHCH3)CHCHCHCHCH]*", "values": "as above"}, {"step": "Mo(PhEt)* → Mo(cyclo[C(CHCH3)CHCHCHCHCH])* + H*", "values": "as above"}, {"step": "Mo(cyclo[C(CHCH3)CHCHCHCHCH])* → Mo* + cyclo[C(CHCH3)CHCHCHCHCH]*", "values": "as above"}, {"step": "cyclo[C(CHCH3)CHCHCHCHCH]* → cyclo[C(CHCH2)CHCHCHCHCH]* + H*", "times": "2", "values": "as above"}, {"step": "cyclo[C(CHCH2)CHCHCHCHCH]* → cyclo[C(CHCH)CHCHCHCHCH]* + H*", "times": "2", "values": "as above"}, {"step": "cyclo[C(CHCH)CHCHCHCHCH]* → cyclo[C(CCH)CHCHCHCHCH]* + H*", "times": "2", "values": "as above"}, {"step": "cyclo[C(CCH)CHCHCHCHCH]* → cyclo[C(CCH)CCHCHCHCH]* + H*", "times": "2", "values": "as above"}, {"step": "cyclo[C(CCH)CCHCHCHCH]* → cyclo[C(C)CCHCHCHCH]* + CH*", "times": "2", "values": "as above"}, {"step": "cyclo[C(C)CCHCHCHCH]* → CCHCHCHCHCC*", "times": "2", "values": "as above"}, {"step": "CCHCHCHCHCC* → CCHCHCCHCC* + H*", "times": "2", "values": "as above"}, {"step": "CCHCHCCHCC* → CHCCHCC* + CHC*", "times": "2", "values": "as above"}, {"step": "CHCCHCC* → CHCCH* + C2*", "times": "2", "values": "as above"}, {"step": "CHCCH* → CHC* + CH*", "times": "2", "values": "as above"}, {"step": "CHC* → C2* + H*", "times": "4", "values": "as above"}, {"step": "CH* → C* + H*", "times": "4", "values": "as above"}, {"step": "2 C* → C2*", "times": "2", "rev-vdW-DF2": [-0.13, 1.65, -4.3, -1.3, 0.9], "r²SCAN+rVV10": [-0.1, 1.72, -5.0, -1.9, 0.4], "optB88-vdW": [-0.21, 1.57, -3.5, -0.6, 1.4], "RPBE": [-0.35, 1.39, -1.5, 1.1, 2.8], "bonds_at_the_saddle": "C–C 2.06 Å", "log10_prefactor": 13.2}, {"step": "2 H* → H2*, with no saddle by assumption", "times": "10", "values": "as above"}, {"step": "H2* → H2(g)", "times": "10", "values": "as above"}, {"step": "Mo* → Mo(s)", "values": "as above"}]}, "by_thermodynamics": {"about": "Each reactant's most favourable overall reaction by itself or with the film, whatever its rate, among the calculated solids and this network's gases, by rev-vdW-DF2's free energy at 300 °C.", "Mo(PhEt)2": {"reaction": "31 Mo(s) + Mo(PhEt)2(g) → 16 Mo2C(s) + 10 H2(g)", "electronic energy, and free energy at 200, 300 and 400 °C with each gas at 1 bar, in eV": {"rev-vdW-DF2": [-8.81, -16.41, -17.45, -18.54], "r²SCAN+rVV10": [-7.02, -14.62, -15.66, -16.75], "optB88-vdW": [-8.04, -15.63, -16.67, -17.76], "RPBE": [-4.61, -12.21, -13.25, -14.34]}, "agreement": "The functionals agree on the sign at 300 °C, where they differ by up to 4.20 eV, or 27% of its mean size."}, "HCHO": {"reaction": "5/2 Mo(s) + HCHO(g) → Mo2C(s) + 1/2 MoO2(s) + H2(g)", "electronic energy, and free energy at 200, 300 and 400 °C with each gas at 1 bar, in eV": {"rev-vdW-DF2": [-2.58, -2.44, -2.37, -2.32], "r²SCAN+rVV10": [-2.65, -2.51, -2.45, -2.39], "optB88-vdW": [-2.64, -2.5, -2.44, -2.39], "RPBE": [-1.71, -1.57, -1.51, -1.46]}, "agreement": "The functionals agree on the sign at 300 °C, where they differ by up to 0.94 eV, or 43% of its mean size."}}, "decomposition_in_the_gas": {"method": "Single points in Gaussian bases in our DFT code, on PBE0-D3(BJ) structures, for the single steps that a search with the learned potential OrbMol-v2 found likeliest. Saddles have transition-state theory's rates, and bonds that break without one a ceiling, from rejoining at every collision. The rates are for 10 Pa of the vapour in 100 Pa of N2, and are forward ones alone, so less is lost where the products rejoin. Surfaces, chains and routes of several steps aren't counted, and can be far faster. Against 5 measured rates of silanes' and aluminium alkyls' eliminations at high pressure, the rates were off by a mean factor of 18.1 in ωB97M-V, 19.8 in PBE0-D3(BJ) and 86.0 in r²SCAN-D4. As free-energy barriers, in ωB97M-V, 8 differences between them of over 0.2 eV (0.68 on average) were 29% off, and 100% had the right sign. So ωB97M-V missed our pass mark (tenfold, with differences under 50% off and 85% right in sign). No transition metal's rate was checked, nor the slowing at low pressure. These rates aren't in the simulation.", "Mo(PhEt)2": {"fastest_at_400_°C": "Mo(PhEt)2 → Mo(cyclo[C(CH2)CHCHCHCHCH])(PhEt) + CH3", "log10 of a ceiling on the calculated channels' forward rate per second at 200, 300 and 400 °C": {"ωB97M-V": [-14.9, -8.8, -4.5], "PBE0-D3(BJ)": [-14.3, -8.4, -4.2], "r²SCAN-D4": [-11.4, -6.0, -2.1], "ωB97M(2)": [-17.5, -11.0, -6.4]}}, "HCHO": {"fastest_at_400_°C": "HCHO → CO + H2", "log10 of the calculated channels' forward rate per second at 200, 300 and 400 °C": {"ωB97M-V": [-27.2, -20.6, -16.0], "PBE0-D3(BJ)": [-26.6, -20.1, -15.5], "r²SCAN-D4": [-25.1, -18.9, -14.5], "ωB97M(2)": [-28.1, -21.3, -16.5], "CCSD(T)": [-27.1, -20.5, -15.9]}}}}, "simulated_growth": {"about": "Simulated every 25 °C. Growth is the metal's atoms a nm² in the last cycle, and counts from 0.15. It's unlimited, as in chemical vapour deposition, if it's over 30 or if a dose of the precursor by itself still deposits over a quarter as much after 200 to 1,900 s of it, on the shared steps, which lack any traps or routes that this cycle's add. That deposit may then still be changing, by tenfold or more. What one reactant deposits otherwise is named at about that share, and etching is a net loss of the metal. Such rates assume an endless supply of gas. Self-limited growth needn't be saturated, since the cycle may clear the residues that stop a reactant by itself. A window is where growth is self-limited, the metal's share of the deposit is within 9 at.% of the film's, the precursor doesn't go on depositing with its residues, and no foreign solid is named. One is named only if it's favoured at the end of every dose (in unlimited growth, of the precursor's), among the elements and the incomplete set of compounds, nearly all binary, that were calculated. The face also has to hold over one atom a nm² of each of its foreign elements, even if only in whole ligands, so a solid may be favoured within a window too. Of several, the one that gains most for each of its atoms is named, though another may be more stable. Where the cycles swing, and no solid passes that test in all of them, one that passes it in over half of them is named. All four functionals put every checked deposition from a halide, a carbonyl or RuO4 too far uphill, by about half of its enthalpy's mean size, so a lack of growth, or etching, may be false even where they agree.", "doubt": "The precursor's carbon has no sink in the model's main runs, so any that stays shuts the face, and limits the growth by assumption. A lack of deposition by the precursor alone, or a window's upper end, is therefore no sign that it's stable. In the other limit, if its carbon can also become graphite with no barrier, which may be too easy, the precursor alone first goes on depositing at 200 °C in rev-vdW-DF2. Only bare C atoms and chains become graphite, so any other fragments can jam the face, and delay that by over 100 K. Near or below the simulated amounts of O*, DFT's layers rebuild the face or react, so their saturation is unsure, and a real face may go on reacting.", "rev-vdW-DF2": {"outcomes": {"50 to 75 °C": "no growth of Mo, with solid MoC favoured", "100 to 450 °C": "no growth of Mo, with solid C favoured", "475 to 500 °C": "the equations couldn't be integrated", "525 to 650 °C": "self-limited growth, with solid MoC favoured"}, "°C": [100, 150, 200, 250, 300, 350, 400], "Mo in a cycle": [0, 0, 0, 0, 0, 0, 0], "Mo from the precursor alone, with no sink for its carbon": [0, 0, 0, 0, 0, 0, 0], "Mo from the precursor alone, if its residues can form solids, and its carbon graphite, with no barrier": [0, 0, 0.9, 5.1, 77, 740, 2900], "where_the_layer_swings_from_cycle_to_cycle_so_that_the_last_ones'_mean_is_given": "400 to 425 °C", "C left in broken ligands by its first dose": [19, 19, 19, 18, 14, 14, 14], "at_400_°C_where_the_cycles_give_no_growth": {"left_on_each_nm2": {"O*": 14, "C2*": 3.9, "CHCCHCC*": 1.4, "C*": 0.65}}}, "r²SCAN+rVV10": {"outcomes": {"50 °C": "no growth of Mo, with solid MoC favoured", "75 to 100 °C": "no growth of Mo, with solid MoO2 favoured", "125 to 525 °C": "no growth of Mo, with solid C favoured", "550 °C": "no growth of Mo, with solid MoC favoured", "575 to 650 °C": "self-limited growth, with solid MoC favoured"}, "°C": [100, 150, 200, 250, 300, 350, 400], "Mo in a cycle": [0, 0, 0, 0, 0, 0, 0], "Mo from the precursor alone, with no sink for its carbon": [0, 0, 0, 0, 0, 0, 0], "Mo from the precursor alone, if its residues can form solids, and its carbon graphite, with no barrier": [0, 0, 0.012, 1.3, 8.1, 100, 700], "C left in broken ligands by its first dose": [20, 20, 20, 20, 18, 14, 14], "at_400_°C_where_the_cycles_give_no_growth": {"left_on_each_nm2": {"O*": 14, "C2*": 1.9, "CHCCHCC*": 1.8, "CCHCHCCHCC*": 0.64}}}, "optB88-vdW": {"outcomes": {"50 to 75 °C": "no growth of Mo, with solid MoO2 favoured", "100 to 475 °C": "no growth of Mo, with solid C favoured", "500 to 625 °C": "self-limited growth, with solid MoC favoured", "650 °C": "self-limited growth, with solid MoC favoured; the precursor by itself deposits more if its residues can form MoC"}, "°C": [100, 150, 200, 250, 300, 350, 400], "Mo in a cycle": [0, 0, 0, 0, 0, 0, 0], "Mo from the precursor alone, with no sink for its carbon": [0, 0, 0, 0, 0, 0, 0], "Mo from the precursor alone, if its residues can form solids, and its carbon graphite, with no barrier": [0, 0, 1.1, 6.1, 95, 870, 2900], "C left in broken ligands by its first dose": [19, 19, 19, 16, 14, 14, 14], "at_400_°C_where_the_cycles_give_no_growth": {"left_on_each_nm2": {"O*": 14, "C2*": 4.7, "CHCCHCC*": 0.9, "C*": 0.88}}}, "RPBE": {"outcomes": {"50 to 450 °C": "no growth of Mo, with solid C favoured", "475 to 650 °C": "no growth of Mo, with solid Mo2C favoured"}, "°C": [100, 150, 200, 250, 300, 350, 400], "Mo in a cycle": [0, 0, 0, 0, 0, 0, 0], "Mo from the precursor alone, with no sink for its carbon": [0, 0, 0, 0, 0, 0, 0], "Mo from the precursor alone, if its residues can form solids, and its carbon graphite, with no barrier": [0, 0, 0, 0, 0, 0, 0], "C left in broken ligands by its first dose": [0, 0, 0, 0, 0, 0, 0], "at_400_°C_where_the_cycles_give_no_growth": {"left_on_each_nm2": {"O*": 14, "C2*": 6.5, "C*": 0.8}}}, "rev-vdW-DF2, if every adsorbate crowds every other": {"50 to 275 °C": "no growth of Mo, with solid C favoured", "300 to 575 °C": "no growth of Mo, with solid MoO2 favoured", "600 °C": "no growth of Mo, with solid MoO2 favoured; the precursor by itself deposits more if its residues can form MoC", "625 to 650 °C": "no growth of Mo; the precursor by itself deposits more if its residues can form MoC"}}, "one_simulated_cycle": {"about": "Cycle 3 of rev-vdW-DF2's simulation at 525 °C, on each nm². Only the largest amounts are given.", "doses": [{"dose": "Mo(PhEt)2", "gases_given_off_less_taken_up": {"H2(g)": 2.8, "CO(g)": 2.2, "Mo(PhEt)2(g)": -0.35, "cyclo[C(CHCH2)CHCHCHCHCH](g)": 0.078, "PhEt(g)": 0.075}, "left_after_its_purge": {"O*": 7.9, "C2*": 5.1, "C*": 2.1}}, {"dose": "HCHO", "gases_given_off_less_taken_up": {"HCHO(g)": -3000000, "H2(g)": 3000000, "CO(g)": 3000000, "CO2(g)": 7.5, "C2H2(g)": 5.9, "H2O(g)": 0.014, "CH3CCH(g)": 0.0086}, "left_after_its_purge": {"O*": 10, "C2*": 4.2, "C*": 1.8}}]}, "simulated_window_up_to_400_°C": {"rev-vdW-DF2": "none", "r²SCAN+rVV10": "none", "optB88-vdW": "none", "RPBE": "none", "agreement": "No functional has one.", "rev-vdW-DF2, if every adsorbate crowds every other": "none"}}